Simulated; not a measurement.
{"formula": "K3BiPu2S6", "space_group": "C2/m", "property": "orbital make-up of the electronic states", "method": {"name": "r²SCAN+rVV10, with Löwdin's projections of the states", "program": "our DFT code", "known_error": "In our tests on 61 crystals, our DFT code and VASP agreed within 0.05 eV on a centre and 1 point on a share nine times in ten, but another choice of orbitals often changes a share by 10 to 60% of itself, and typically moves a centre by 0.1 eV, or by 0.3 for an early metal's d and 0.7 for a metal's p."}, "notes": ["Our DFT code projects the states on free atoms' orbitals, made orthogonal by Löwdin's method, and our own script averages over energy, so counts and shares are approximate.", "A shell's centre is the mean energy of the middle 80% of its filled states, over all its element's atoms, and its marks are the means around their 10% and 90% points. Its count includes its share of the bonds, so a formally empty shell has one too.", "Energies are from the valence-band top, and states are counted down to −12 eV, or −17 for K 3p, Bi 6s, Bi 6p, Pu 6d and S 3p. A shell may have gaps between its marks, so its centre is a mean and needn't be a level. Weight in a distant band can pull a mark far out, and the centre too.", "In reality the 5f states of Pu are much changed by spin–orbit coupling and by correlation, which are left out, so their figures are only a rough guide.", "The shares of the highest filled and the lowest empty state are means over any states that are degenerate with them. Those within 0.3 eV can differ, since a flatter band nearby can outweigh that state.", "The rest of the states lies in shells that aren't named, such as most elements' outer s, or in no orbital, as between the atoms. Most metals' empty p shells aren't projected on, so their neighbours' counts and shares take in part of that weight.", "The d shell of Pu is wide enough to take in part of the neighbours' states, so its weight in the filled states can be too high.", "These states are calculated without spin–orbit coupling, which would split Bi 6p.", "The remaining notes are on the crystal's structure and ground state.", "A partly filled 5f shell has several states in r²SCAN, and a calculation can end in one that is up to 0.1 eV per atom above the lowest, with another gap and another ranking of the magnetic orders.", "r²SCAN puts the filled 5f levels of plutonium too high and the empty ones too low, so the real gap may be much wider than r²SCAN's.", "With spin–orbit coupling a gap in r²SCAN+rVV10 is usually too narrow, so it needn't be nearer the real one than the gap without.", "r²SCAN+rVV10 can choose the wrong magnetic order, or give one to a crystal that really has none."], "caution": "The crystal's structure or ground state is in some doubt; see the notes after the results.", "structure": {"cell": {"a": 7.166, "b": 12.408, "c": 7.625, "beta": 108.28}, "sites": [["K", "2a", 0, 0, 0], ["K", "4g", 0, 0.3353, 0], ["Bi", "2d", 0, 0.5, 0.5], ["Pu", "4h", 0, 0.1669, 0.5], ["S", "4i", 0.2332, 0, 0.7082], ["S", "8j", 0.2377, 0.3318, 0.7089]], "relaxed_in": "r²SCAN+rVV10", "starting_structure": "a calculated one from the Alexandria database"}, "values": {"filled_shells": {"K 3p": {"electrons_per_atom": 6.0, "centre_eV": -14.1, "lower_mark_eV": -14.3, "upper_mark_eV": -13.8}, "Bi 6s": {"electrons_per_atom": 1.9, "centre_eV": -10.44, "lower_mark_eV": -13.6, "upper_mark_eV": -2.8}, "Bi 6p": {"electrons_per_atom": 2.1, "centre_eV": null, "lower_mark_eV": null, "upper_mark_eV": -3.5}, "Pu 6d": {"electrons_per_atom": 2.0, "centre_eV": null, "lower_mark_eV": null, "upper_mark_eV": -2.2}, "Pu 5f": {"electrons_per_atom": 5.3, "centre_eV": -0.59, "lower_mark_eV": -2.1, "upper_mark_eV": -0.1}, "S 3p": {"electrons_per_atom": 4.8, "centre_eV": -2.78, "lower_mark_eV": -4.2, "upper_mark_eV": -1.9}}, "shares_within_0.3_eV_of_the_valence_band_top_percent": {"Pu 5f": 93, "S 3p": 5, "Pu 6d": 1, "the rest": 1}, "shares_within_0.3_eV_of_the_conduction_band_bottom_percent": {"Pu 5f": 87, "S 3p": 7, "Pu 6d": 3, "Bi 6p": 1, "the rest": 2}, "shares_of_the_highest_filled_state_percent": {"Pu 5f": 99}, "shares_of_the_lowest_empty_state_percent": {"Pu 5f": 85, "Bi 6p": 5, "Pu 6d": 4, "S 3p": 3, "the rest": 2}}, "ground_state": {"method": "r²SCAN+rVV10", "program": "our DFT code", "energy_above_hull_meV_per_atom": 0, "magnetic_order": "antiferromagnetic"}, "notes_on_the_results": {"notes": ["Part of Bi 6p lies far down, among the s bands, which pull its lower mark down to −11.6 eV, and can pull its centre too, which comes out at −4.88 eV, so neither is given as a value.", "Part of Pu 6d lies far down, among the s bands, which pull its lower mark down to −12.8 eV, and can pull its centre too, which comes out at −5.18 eV, so neither is given as a value.", "The highest energy at which K 3p holds most of the states is −13.95 eV, with no empty range between that and the next filled states.", "The remaining notes are on the crystal's structure and ground state.", "The ground state's moments on plutonium are the spins alone, without the orbital moments that spin–orbit coupling brings. The real moments on plutonium, and their order, may be quite different, or they may vanish.", "In its magnetic order, a distortion shifts atoms by up to 0.02 Å, which is averaged out in the structure that is given.", "The ground state's band edges weren't searched for again with spin–orbit coupling, so its gap with that may be too wide."]}, "run_times": {"this_property": ["Our DFT code, r²SCAN+rVV10 single point with density of states (48 atoms, 3×3×3 k-mesh, 150-point k-mesh for the density of states, spin-polarised): 17 min on 32 vCPUs (Intel Xeon)."]}}